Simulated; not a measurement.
{"formula": "PbFePuO6", "space_group": "P-31c", "property": "electric field gradients and quadrupole couplings", "method": {"name": "r²SCAN+U (U = 2.5 eV on Fe and 1 eV on Pu)", "program": "dft", "known_error": "In our tests on 74 crystals, none a known magnet or with a U, 83 quadrupole couplings lay typically 10% from the measured ones, but small ones can be far off, and in four salts with nearly degenerate d orbitals Fe's Mössbauer splittings were mostly 1.6 to 3 times too large."}, "notes": ["The gradients are for atoms at rest. Vzz is the tensor's principal value of largest size. A coupling is the size of eQVzz/h, for the isotope's tabulated quadrupole moment Q (Stone, IAEA, INDC(NDS)-0833, 2021).", "Spin–orbit coupling is left out, which can move the gradients at and beside Pb and Pu. In our tests it moved some heavy elements' by next to nothing, and Bi's in Bi₂Se₃ by over half.", "We haven't compared a gradient at Pb with measurement, so the known error doesn't cover it.", "The gradients are those of the magnetic state, whose order, uneven filling of the orbitals or slight distortion can give a site a gradient or an asymmetry that the structure's symmetry forbids. Where it makes a site's atoms differ, the largest is given. An NQR line leaves out the hyperfine field of that order, which would split it.", "The remaining notes are on the crystal's structure and ground state.", "In our tests on oxides, the gap in r²SCAN with a U missed measured ones by 0.5 eV on average, and was about as often too wide as too narrow.", "With spin–orbit coupling a gap in r²SCAN+U is usually too narrow, so it needn't be nearer the real one than the gap without.", "r²SCAN+U can choose the wrong magnetic order, or give one to a crystal that really has none."], "caution": "The crystal's structure or ground state is in some doubt; see the notes after the results.", "structure": {"cell": {"a": 5.35, "c": 10.678}, "sites": [["Pb", "2b", 0, 0, 0], ["Fe", "2c", "1/3", "2/3", 0.25], ["Pu", "2d", "2/3", "1/3", 0.25], ["O", "12i", 0.0038, 0.3706, 0.6476]], "relaxed_in": "r²SCAN+U (U = 2.5 eV on Fe and 1 eV on Pu)", "starting_structure": "a calculated one from the Alexandria database"}, "values": {"sites": {"Pb": {"Vzz_1e21_V_per_m2": -8.47, "asymmetry": 0.04}, "Fe": {"Vzz_1e21_V_per_m2": 1.66, "asymmetry": 0.08}, "Pu": {"Vzz_1e21_V_per_m2": null}, "O": {"Vzz_1e21_V_per_m2": -4.67, "asymmetry": 0.79, "isotope": "17O", "quadrupole_coupling_size_MHz": 2.89, "highest_NQR_line_MHz": 0.791}}}, "ground_state": {"method": "r²SCAN+U", "program": "dft", "energy_above_hull_meV_per_atom": 177, "magnetic_order": "antiferromagnetic"}, "notes_on_the_results": {"notes": ["In 10²¹ V/m², Vzz comes out as +14.7 (asymmetry 0.23) at Pu. That isn't given as a value, since the f shell may be partly filled, and this calculation can't be relied on for which of its orbitals are filled.", "By Löwdin's projections, O's p orbital along the axis of Vzz holds 1.67 electrons, and the two across it 1.56 each on average. These counts move charge from anions to cations, so they compare only between sites with like neighbours, and to about 0.03 electron. In our tests an imbalance of under 0.2 electron followed the gradient poorly.", "The remaining notes are on the crystal's structure and ground state.", "The ground state's moments on plutonium are the spins alone, without the orbital moments that spin–orbit coupling brings. The real moments on plutonium, and their order, may be quite different, or they may vanish.", "The electrons with a U may settle in several states, and this is the lowest that a search found in this cell.", "The ground state's band edges weren't searched for again with spin–orbit coupling, so its gap with that may be too wide."]}, "run_times": {"this_property": ["r²SCAN+U single point with electric field gradients (36 atoms, 96 k-points, spin-polarised): 92 s on 16 vCPUs (Intel Xeon).", "r²SCAN+U single point (36 atoms, 96 k-points, spin-polarised): 1.8 min on 16 vCPUs (Intel Xeon).", "Together these used 53 vCPU-minutes."]}}